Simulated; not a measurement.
{"formula": "Cs3ICl6", "space_group": "Pbam", "property": "electric field gradients and quadrupole couplings", "method": {"name": "r²SCAN+rVV10", "program": "dft", "known_error": "In our tests on 74 crystals, 83 quadrupole couplings of various elements lay typically 10% from the measured ones, and within 25% four times in five, though small ones can be far off."}, "notes": ["The gradients are for atoms at rest. Vzz is the tensor's principal value of largest size. A coupling is the size of eQVzz/h, for the isotope's tabulated quadrupole moment Q (Stone, IAEA, INDC(NDS)-0833, 2021). A site's number counts its element's sites in the structure's order.", "Spin–orbit coupling is left out, which can move the gradients at and beside I. In our tests it moved some heavy elements' by next to nothing, and Bi's in Bi₂Se₃ by over half.", "The remaining notes are on the crystal's structure and ground state.", "The gap of a halide in r²SCAN+rVV10 is typically 25 to 35% too narrow, by our tests.", "With spin–orbit coupling a gap in r²SCAN+rVV10 is usually too narrow, so it needn't be nearer the real one than the gap without."], "structure": {"cell": {"a": 9.919, "b": 16.909, "c": 4.224}, "sites": [["Cs", "2a", 0, 0, 0], ["Cs", "4g", 0.2237, 0.2691, 0], ["I", "2d", 0, 0.5, 0.5], ["Cl", "4h", 0.009, 0.164, 0.5], ["Cl", "4h", 0.0746, 0.6425, 0.5], ["Cl", "4h", 0.2373, 0.4452, 0.5]], "relaxed_in": "r²SCAN+rVV10", "starting_structure": "a calculated one from the Alexandria database"}, "values": {"sites": {"Cs1": {"Vzz_1e21_V_per_m2": -6.47, "asymmetry": 0.51, "isotope": "133Cs", "quadrupole_coupling_size_MHz": 0.536, "highest_NQR_line_MHz": 0.112}, "Cs2": {"Vzz_1e21_V_per_m2": -6.73, "asymmetry": 0.02, "isotope": "133Cs", "quadrupole_coupling_size_MHz": 0.558, "highest_NQR_line_MHz": 0.12}, "I": {"Vzz_1e21_V_per_m2": -167, "asymmetry": 0.05, "isotope": "127I", "quadrupole_coupling_size_MHz": 2786, "highest_NQR_line_MHz": 835}, "Cl1": {"Vzz_1e21_V_per_m2": -1.23, "asymmetry": 0.73, "Vzz_axis": "along c", "isotope": "35Cl", "quadrupole_coupling_size_MHz": 2.44, "highest_NQR_line_MHz": 1.32}, "Cl2": {"Vzz_1e21_V_per_m2": 23.1, "asymmetry": 0.05, "Vzz_axis": "towards a neighbouring I", "isotope": "35Cl", "quadrupole_coupling_size_MHz": 45.7, "highest_NQR_line_MHz": 22.9}, "Cl3": {"Vzz_1e21_V_per_m2": 22.0, "asymmetry": 0.06, "Vzz_axis": "towards a neighbouring I", "isotope": "35Cl", "quadrupole_coupling_size_MHz": 43.5, "highest_NQR_line_MHz": 21.8}}}, "ground_state": {"method": "r²SCAN+rVV10", "program": "dft", "energy_above_hull_meV_per_atom": 35, "magnetic_order": "none"}, "notes_on_the_results": {"notes": ["By Löwdin's projections, Cl1's p orbital along the axis of Vzz holds 1.85 electrons, and the two across it 1.83 each on average; Cl2's p orbital along the axis of Vzz holds 1.51 electrons, and the two across it 1.92 each on average; Cl3's p orbital along the axis of Vzz holds 1.52 electrons, and the two across it 1.90 each on average. These counts move charge from anions to cations, so they compare only between sites with like neighbours, and to about 0.03 electron. In our tests such counts followed large changes of a gradient, but not always those of about 10%.", "The remaining notes are on the crystal's structure and ground state.", "The crystal's relaxation began in space group P2_1/c with 20 atoms in the primitive cell, and ended within 0.03 Å of the higher symmetry of space group Pbam."]}, "run_times": {"this_property": ["r²SCAN+rVV10 single point with electric field gradients (20 atoms, 60 k-points): 22 s on 16 vCPUs (Intel Xeon).", "r²SCAN+rVV10 single point (20 atoms, 60 k-points): 31 s on 16 vCPUs (Intel Xeon).", "Together these used 14 vCPU-minutes."]}}